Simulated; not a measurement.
{"formula": "LaPtZn", "space_group": "P-62m", "property": "Bader charges", "method": {"name": "r²SCAN, with Bader's analysis of the density", "program": "our DFT code", "known_error": "In our tests on over 100 crystals, our DFT code's and VASP's mean charges of an element differed by 0.01 e in the median, and by about 0.3 e at most, in perchlorates, where our DFT code's match a calculation with all the electrons."}, "notes": ["Sites are numbered by element in the order of the structure's list, and are given only where an element's atoms differ by 0.05 e or more.", "A Bader charge is not an oxidation state: in a salt it's usually smaller, and in an alloy it also counts how the atoms share the space.", "Our own script averages the atoms' charges, and gives any maximum of the density on a bond between two like atoms of a non-metal or metalloid to those atoms.", "Electrons between the atoms, as in an electride, count as an atom's unless the density has a maximum there.", "The values leave out spin–orbit coupling."], "caution": "The crystal's structure or ground state is in some doubt; see the notes after the results.", "structure": {"cell": {"a": 7.457, "c": 4.066}, "sites": [["La", "3f", 0.4124, 0, 0], ["Pt", "1a", 0, 0, 0], ["Pt", "2d", "1/3", "2/3", 0.5], ["Zn", "3g", 0.7692, 0, 0.5]], "relaxed_in": "r²SCAN", "starting_structure": "a calculated one from the Open Quantum Materials Database"}, "values": {"mean_charges_e": {"La": 1.5, "Pt": -1.54, "Zn": 0.04}, "charges_of_unlike_sites_e": {"Pt1": -1.46, "Pt2": -1.59}, "mean_basin_volumes_Å3": {"La": 21.3, "Pt": 26.9, "Zn": 17.0}}, "ground_state": {"method": "r²SCAN", "program": "our DFT code", "energy_above_hull_meV_per_atom": 9, "magnetic_order": "none"}, "notes_on_the_results": {"notes": ["The remaining notes are on the crystal's structure and ground state.", "The crystal lies 9 meV per atom above another structure of this formula, one built by analogy with a form of CePtZn, in space group Pnma."]}, "run_times": {"this_property": ["Our DFT code, r²SCAN single point with Bader charges (9 atoms, 588 k-points): 37 s on 4 vCPUs (AMD EPYC)."]}}